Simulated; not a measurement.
{"formula": "SmVO3", "space_group": "P2_1/c", "property": "band gap and magnetic moments under pressure", "method": {"name": "r²SCAN+U (U = 1 eV on V), from cells of slightly less and more volume with the shape and atoms relaxed, at 0 K", "program": "our DFT code", "known_error": "In our tests of r²SCAN on nine mostly stiff crystals without moments, the gap's dE/d ln V was on average 1.0 eV from the measured one and its dE/dP 7 meV per GPa, though a soft crystal's error per GPa can be many times that, and those tests say nothing of a magnet's slopes; none of those tests used our PAW files with 4f in the core."}, "notes": ["With 4f held in the core, the band edges are those of the other electrons, and the real crystal may have a 4f level between them.", "The remaining notes are on the crystal's structure and ground state.", "Sm is calculated as trivalent, with its 4f electrons held in the core, so their moment and levels are left out. Its PAW file is pslibrary's, regenerated with an added f projector that was set by agreement with VASP.", "Sm's empty 4f level may really lie below the conduction band, and narrow the gap.", "In our tests on oxides, the gap in r²SCAN with a U missed measured ones by 0.5 eV on average, and was about as often too wide as too narrow.", "r²SCAN+U can choose the wrong magnetic order, or give one to a crystal that really has none.", "With a U, an order of the d orbitals can distort a crystal far more than it really does."], "caution": "Some of these results are doubtful; see the notes after them.", "structure": {"cell": {"a": 7.611, "b": 5.384, "c": 5.682, "beta": 90.17}, "sites": [["Sm", "4e", 0.2499, 0.018, 0.4362], ["V", "2a", 0, 0, 0], ["V", "2b", 0.5, 0, 0], ["O", "4e", 0.0497, 0.2022, 0.6953], ["O", "4e", 0.2502, 0.5965, 0.5288], ["O", "4e", 0.4483, 0.1925, 0.7068]], "relaxed_in": "r²SCAN+U (U = 1 eV on V)", "starting_structure": "a calculated one from the Materials Project"}, "values": {"gap_slope_with_pressure_meV_per_GPa": -3.7, "gap_slope_with_log_volume_eV": 0.72, "least_direct_gap_slope_with_log_volume_eV": 0.75, "log_moment_slope_with_log_volume": 0.28, "hydrostatic_bulk_modulus_GPa": 196}, "ground_state": {"method": "r²SCAN+U", "program": "our DFT code", "energy_above_hull_meV_per_atom": 0, "band_gap_eV": 1.38, "magnetic_order_without_4f_moments": "antiferromagnetic"}, "notes_on_the_results": {"notes": ["With 2% less and more volume (steps of 0.02 in ln V), and the shape and atoms relaxed, in the same magnetic order, the pressure changes by +4.08 and −3.74 GPa, which is a bulk modulus of 196 GPa. Each 1% of volume changes a by 0.32%, b by 0.34% and c by 0.34%, and the angles too.", "The r²SCAN+U gap changes by −15 meV when squeezed and by +14 meV when stretched, so dE/d ln V is 0.72 eV and dE/dP is −3.7 meV per GPa.", "The least direct gap changes by −15 meV when squeezed and by +15 meV when stretched, so its dE/d ln V is 0.75 eV and its dE/dP is −3.8 meV per GPa.", "The integral of the spin density's size, which is 0.40 μB per atom, changes by −0.57% when squeezed and by +0.56% when stretched, so d ln m/d ln V is 0.28.", "A slope of under 1 eV in the volume is within the method's error, so even its sign is unsure.", "The remaining notes are on the crystal's structure and ground state.", "The crystal's structure is within 0.1 Å of space group Pnma.", "The crystal's relaxation began in space group Pnma with 20 atoms in the primitive cell, and didn't keep that symmetry."]}, "run_times": {"this_property": ["Our DFT code, r²SCAN+U relaxation in a fixed cell, 9 runs (20 atoms, 160 k-points, spin-polarised): from 59 s (2 steps) to 12 min (5 steps) on 16 vCPUs (Intel Xeon), summing to 27 min.", "Our DFT code, r²SCAN+U single point with band energies, 3 runs (20 atoms, 160 k-points, spin-polarised): from 68 s to 87 s (both of those: bands at 65 k-points) on 16 vCPUs (Intel Xeon), summing to 3.9 min.", "Together these used 8.2 vCPU-hours."]}}